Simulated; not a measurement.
{"formula": "Sr2YCu2NiO7", "space_group": "Ima2", "property": "electric field gradients and quadrupole couplings", "method": {"name": "r²SCAN+U (U = 3 eV on Cu and 2.4 eV on Ni)", "program": "our DFT code", "known_error": "In our tests on 74 crystals, none a known magnet or with a U, 83 quadrupole couplings lay typically 10% from the measured ones, but small ones can be far off, and in four salts with nearly degenerate d orbitals Fe's Mössbauer splittings were mostly 1.6 to 3 times too large."}, "notes": ["The gradients are for atoms at rest. Vzz is the tensor's principal value of largest size. A coupling is the size of eQVzz/h, for the isotope's tabulated quadrupole moment Q (Stone, IAEA, INDC(NDS)-0833, 2021). A site's number counts its element's sites in the structure's order.", "The gradient at Ni is less sure than the known error says. In our repeats of gradients over 0.3 × 10²¹ V/m² that passed our other checks, our DFT code's and VASP's sizes differed by over a quarter at 17 of 48 sites of Ni and 12 of 44 of Ir, against 4% of all others.", "The gradients are those of the magnetic state, whose order, uneven filling of the orbitals or slight distortion can give a site a gradient or an asymmetry that the structure's symmetry forbids. Where it makes a site's atoms differ, the largest is given. An NQR line leaves out the hyperfine field of that order, which would split it.", "The remaining notes are on the crystal's structure and ground state.", "In our tests on ten oxides and oxychlorides of divalent Cu, the gap in r²SCAN with a U missed measured ones by 0.4 eV on average, and was from 1.0 too narrow to 0.4 too wide.", "r²SCAN+U can choose the wrong magnetic order, or give one to a crystal that really has none.", "Where Cu is beyond divalent, the gap and the moments can be false: r²SCAN with a U gave both to LaCuO₃, whose films are paramagnetic metals (Wang et al., arXiv:2504.07369, 2025)."], "caution": "The crystal's structure or ground state is in some doubt; see the notes after the results.", "structure": {"cell": {"a": 22.707, "b": 5.466, "c": 5.394}, "sites": [["Sr", "8c", 0.1517, 0.0112, 0], ["Y", "4a", 0, 0, 0.0022], ["Cu", "8c", 0.0737, 0.5001, 0.0028], ["Ni", "4b", 0.25, 0.5687, 0.9579], ["O", "4b", 0.25, 0.6215, 0.6136], ["O", "8c", 0.0619, 0.2458, 0.2489], ["O", "8c", 0.065, 0.7467, 0.2564], ["O", "8c", 0.175, 0.0403, 0.5215]], "relaxed_in": "r²SCAN+U (U = 3 eV on Cu and 2.4 eV on Ni)", "starting_structure": "a calculated one from the Alexandria database"}, "values": {"sites": {"Sr": {"Vzz_1e21_V_per_m2": -3.59, "asymmetry": 0.48, "isotope": "87Sr", "quadrupole_coupling_size_MHz": 26.4, "highest_NQR_line_MHz": 4.32}, "Y": {"Vzz_1e21_V_per_m2": -2.89, "asymmetry": 0.03}, "Cu": {"Vzz_1e21_V_per_m2": -9.76, "asymmetry": 0.03, "Vzz_axis": "along a", "isotope": "63Cu", "quadrupole_coupling_size_MHz": 51.9, "highest_NQR_line_MHz": 26.0}, "Ni": {"Vzz_1e21_V_per_m2": 7.85, "asymmetry": 0.04, "isotope": "61Ni", "quadrupole_coupling_size_MHz": 30.8, "highest_NQR_line_MHz": 15.4}, "O1": {"Vzz_1e21_V_per_m2": 7.6, "asymmetry": 0.63, "isotope": "17O", "quadrupole_coupling_size_MHz": 4.7, "highest_NQR_line_MHz": 1.32}, "O2": {"Vzz_1e21_V_per_m2": 9.31, "asymmetry": 0.24, "isotope": "17O", "quadrupole_coupling_size_MHz": 5.77, "highest_NQR_line_MHz": 1.71}, "O3": {"Vzz_1e21_V_per_m2": 9.39, "asymmetry": 0.26, "isotope": "17O", "quadrupole_coupling_size_MHz": 5.81, "highest_NQR_line_MHz": 1.72}, "O4": {"Vzz_1e21_V_per_m2": 7.38, "asymmetry": 0.43, "isotope": "17O", "quadrupole_coupling_size_MHz": 4.57, "highest_NQR_line_MHz": 1.32}}}, "ground_state": {"method": "r²SCAN+U", "program": "our DFT code", "energy_above_hull_meV_per_atom": 44, "magnetic_order": "antiferromagnetic"}, "notes_on_the_results": {"notes": ["Among the atoms of Cu, Vzz lies along 4 different directions.", "By Löwdin's projections, Cu's d orbitals hold 9.31 electrons, and dxy + dx²−y² − (dxz + dyz)/2 − dz² is −0.54, with z along the axis of Vzz. These counts move charge from anions to cations, so they compare only between sites with like neighbours, and to about 0.03 electron. A positive imbalance makes Vzz more positive, but uneven p orbitals, which aren't counted, often outweigh it.", "The remaining notes are on the crystal's structure and ground state.", "The electrons with a U may settle in several states, and this is the lowest that a search found in this cell."]}, "run_times": {"this_property": ["Our DFT code, r²SCAN+U single point with electric field gradients (26 atoms, 147 k-points, spin-polarised): 2.1 min on 16 vCPUs (AMD EPYC).", "Our DFT code, r²SCAN+U single point (26 atoms, 147 k-points, spin-polarised): 2.4 min on 16 vCPUs (AMD EPYC).", "Together these used 71 vCPU-minutes."]}}